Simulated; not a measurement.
{"step": "SiCl2I* → SiClI* + Cl*", "face": "NiSi(010)", "about": "Part of a network of reactions for the thermal atomic layer deposition of NiSi on itself. The slab was cut from the crystal at rev-vdW-DF2's lattice (a = 5.156, b = 3.364, c = 5.600 Å), and is 6.7 Å thick, with its lowest 40% of atoms held and Ni and Si outermost. In rev-vdW-DF2 its surface energy is 16% above that of the lowest face that was tried, (111), at chemical potentials midway between those of the film's equilibria with its two neighbouring solids. In rev-vdW-DF2's tests of this slab with Cl, CO and an adatom, a finer k-mesh than the energies' moved an energy of adsorption by up to 0.01 eV (0.9%), a wider cell (where the site was the same) by 0.05 eV (3.9%), and more held layers by 0.03 eV (2.3%), where the percentages are of those energies' mean size. Large adsorbates in the wide cell also shift the top atoms sideways, by up to 0.5 Å, which those tests don't cover. ", "method": "Plane-wave PAW DFT in our DFT code. rev-vdW-DF2 made the structures and vibrations, from starts that learned potentials proposed, and r²SCAN+rVV10, optB88-vdW and RPBE are single points on those structures. optB88-vdW is close kin to rev-vdW-DF2, so their agreement shows little, and RPBE has no dispersion, so it binds large fragments too weakly. A star marks what is adsorbed. Each fragment is alone in its cell on a clean face, where a film that grows is crowded and rough. Energies are electronic, with no zero-point energy unless they say so. The slab is Ni40Si40, with its lowest 32 atoms held, in a cell of 1.16 nm² by 25 Å, with a dipole correction. Its k-mesh is 2×2 shifted for structures and 3×3 shifted for energies, which are extrapolated from a Gaussian smearing of 0.2 eV. Each energy had a search for lower electronic states. rev-vdW-DF2's also tested for a magnet, and the other methods have spin only where it found one. Wavenumbers are with the slab held still, so by the reduced mass the stretch of a bond to one of its atoms is too low, by up to about half where that atom is much the lighter. Reactants and products are each at their lowest found, and apart, from runs that aren't among those timed here. Atoms count as bonded within 1.22 times the sum of their covalent radii plus 0.1 Å, and hollows of different stacking aren't told apart.", "search": "The learned potential PET-MAD began 18 scans and 40 guesses with the bonds half made, and refined the lowest, which it also tried at 24 other places. Another learned potential climbed from 32 copies of the lowest tops. DFT tried 4 of the lowest paths, and a lower one may exist. Moves between sites and conformers are taken to be faster than the step. One calculator jumped between all these structures, which is the likely cause of any warning on its trajectory's energy.", "known_errors": ["Against 15 barriers of small molecules on Ru, Rh, Ir and NiAl, derived from measurements (three are those of functionals that match molecular beams, one of them RPBE), the mean absolute error was 0.41 eV (46% of the mean size) in rev-vdW-DF2, 0.50 (55%) in r²SCAN+rVV10, 0.35 (39%) in optB88-vdW and 0.16 (18%) in RPBE. On average rev-vdW-DF2 put the 7 from the gas 0.56 eV (77%) too low, the 5 splittings on the surface 0.29 eV (31%) too low and the 3 recombinations 0.28 eV (22%) too high. In rev-vdW-DF2, 29 differences between them of over 0.2 eV (0.87 on average) were 58% off, and 86% had the right sign. So rev-vdW-DF2 missed our pass mark (0.2 eV and 25%, with differences under 50% off and 85% right in sign). RPBE met it. Trends between faces are barely tested. No measured case had a halogen, a precursor or a large ligand, or was on Mo or a silicide.", "A random 162 steps were searched again on PET-MAD alone, about three times as hard and from another seed. In rev-vdW-DF2 its top was over 0.1 eV lower (about 14% of a typical barrier) in 24, and that much higher in 11. Only 10 of the lower ones were converged saddles that lead to the products, and those were at most 0.5 eV lower.", "As a test of the program alone, VASP made r²SCAN+rVV10 single points on the same structures for 1099 steps of smaller fragments without spin. Its barriers differed from our DFT code's by a mean 0.004 eV (0.6% of their mean size), and by at most 0.03."], "outcome": "The top is a saddle that was converged on DFT's forces, with a negative curvature along its mode. DFT relaxations from its two sides gave the structures before and after it. Those could stop at 0.05 eV/Å, so either may be a shelf and no true minimum.", "top_above_the_reactants_eV": {"rev-vdW-DF2": 0.16, "r²SCAN+rVV10": 0.23, "optB88-vdW": 0.22, "RPBE": 0.3, "range": "0.14 eV, 62% of their mean size (0.07 eV without RPBE)"}, "reaction_energy_eV": {"rev-vdW-DF2": -0.79, "r²SCAN+rVV10": -0.95, "optB88-vdW": -0.73, "RPBE": -0.74, "range": "0.22 eV, 27% of their mean size (0.22 eV without RPBE)", "signs": "agree"}, "rates": {"about": "By transition-state theory, at kT/h over the highest in free energy of the top and the two sides, with no tunnelling, diffusion or count of equivalent paths. Where two fragments meet, a constant is per site, and is to be multiplied by both coverages. The adsorbate's atoms vibrate harmonically on a rigid slab, with imaginary modes and those under 50 cm⁻¹ raised to that, which understates the entropy of what is loosely bound.", "°C": [200, 300, 400], "forward": {"rev-vdW-DF2_zero_point_change_to_the_top_eV": -0.03, "rev-vdW-DF2_prefactor_over_the_top_at_300_°C_per_s": "4.8e+12", "log10_rate_constant_per_s": {"rev-vdW-DF2": [11.2, 11.5, 11.7], "r²SCAN+rVV10": [10.4, 10.9, 11.2], "optB88-vdW": [10.5, 10.9, 11.2], "RPBE": [9.7, 10.3, 10.6], "range": [1.5, 1.2, 1.1], "range_without_RPBE": [0.8, 0.6, 0.5]}}, "backward": {"rev-vdW-DF2_zero_point_change_to_the_top_eV": -0.02, "rev-vdW-DF2_prefactor_over_the_top_at_300_°C_per_s": "3.9e+12", "log10_rate_constant_per_s": {"rev-vdW-DF2": [2.7, 4.4, 5.6], "r²SCAN+rVV10": [0.2, 2.3, 3.9], "optB88-vdW": [2.6, 4.4, 5.6], "RPBE": [1.7, 3.6, 5.0], "range": [2.5, 2.1, 1.7], "range_without_RPBE": [2.5, 2.1, 1.7]}}}, "in_rev-vdW-DF2": {"apart": {"SiCl2I*": "Si to 1 Si; I to 1 Ni", "Cl*": "Cl to 1 Si", "SiClI*": "Si to 2 Si; I to 1 Ni"}, "along_the_path": {"before": {"eV_against_the_top_on_the_structures_mesh": 0.0, "parting_Si2–Cl3_Å": 2.43, "bonded": "Si to 1 Ni and 1 Si; Cl to 1 Si; I to 1 Si"}, "top": {"eV_against_the_top_on_the_structures_mesh": 0.0, "parting_Si2–Cl3_Å": 2.67, "bonded": "Si to 1 Ni and 1 Si; Cl to 1 Si; I to 1 Si"}, "after": {"eV_against_the_top_on_the_structures_mesh": -0.62, "parting_Si2–Cl3_Å": 4.21, "bonded": "Si to 2 Ni and 1 Si; Cl to 1 Si; I to 1 Si"}}, "at_the_top": {"bonds_to_the_slab_Å": {"Si2–Ni(s)": [2.15], "Si2–Si(s)": [2.9], "Cl3–Si(s)": [2.21], "I4–Si(s)": [2.84]}, "own_bonds_Å": {"Cl1–Si2": 2.07, "Si2–Cl3": 2.67, "Si2–I4": 2.65}, "bader_charge_e": -0.46, "bader_charges_e": {"Cl1": -0.72, "Si2": 1.26, "Cl3": -0.7, "I4": -0.3}, "work_function_eV": {"clean": 5.01, "with_it": 4.84}, "d_band_centre_of_the_bonded_atoms_when_clean_eV": -1.77, "largest_move_of_a_slab_atom_Å": 0.18, "wavenumbers_cm-1": "27i 30 40 62 66 90 109 138 153 264 303 529", "structure_Å": "Cl1 0.00 0.00 3.87; Si2 0.97 0.14 2.04; Cl3 2.47 -2.07 2.10; I4 3.22 1.40 2.66; Si(s) 1.79 -1.77 0.02; Ni(s) 0.30 -0.04 0.01; Si(s) 4.04 0.88 -0.01"}}, "run_times": ["a search for a fragment's poses with the learned potential PET-MAD (84 atoms): 661 s on 16 vCPUs (Intel Xeon).", "a search for a step's saddles with the learned potential PET-MAD (84 atoms): 1,238 s on 16 vCPUs (AMD EPYC).", "rev-vdW-DF2 search for a saddle and its ends in our DFT code, with the learned potential PET-MAD choosing the steps, 2 runs (84 atoms): 729 to 845 s each on 16 vCPUs (Intel Xeon).", "rev-vdW-DF2 relaxation of a slab in our DFT code (80 atoms): 40 s on 16 vCPUs (Intel Xeon).", "rev-vdW-DF2 single point on a slab in our DFT code, with a search for lower electronic states, 3 runs (80 to 84 atoms): 38 to 545 s each on 16 vCPUs (Intel Xeon).", "r²SCAN+rVV10 single point on a slab in our DFT code, with a search for lower electronic states, 2 runs (80 to 84 atoms): 375 to 477 s each on 16 vCPUs (Intel Xeon).", "optB88-vdW single point on a slab in our DFT code, with a search for lower electronic states, 2 runs (80 to 84 atoms): 35 to 45 s each on 16 vCPUs (AMD EPYC).", "RPBE single point on a slab in our DFT code, with a search for lower electronic states, 2 runs (80 to 84 atoms): 28 to 41 s each on 16 vCPUs (AMD EPYC).", "searches for saddles and their ends with a learned potential, and not DFT (84 atoms): 19 s on one shared H100.", "rev-vdW-DF2 force constants of an adsorbate by finite differences in our DFT code (84 atoms): 461 s on 16 vCPUs (Intel Xeon)."]}